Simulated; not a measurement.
{"formula": "MgIrSn3", "space_group": "C2/m", "property": "optical response and colour of a metal", "method": {"name": "r²SCAN", "program": "dft", "known_error": "In our tests on 21 metals, its reflectance near 633 nm missed the measured one by 4 percentage points in the median, but by 19 to 28 in copper, TiN and AuAl₂, and in an earlier test by 38 in VN."}, "notes": ["The spectrum is that of independent particles, without local fields or spin–orbit coupling. The free electrons' damping isn't calculated, but taken as 0.1 eV. The transitions between bands are smeared by 0.1 eV, and their lifetimes, which would smooth peaks and dips, are left out.", "A reflectance is a flat surface's at normal incidence, and the colour is that of its mirror reflection in daylight. They and ε are means over polarisations. The film is free-standing and has that mean ε, and the sunlight is AM1.5G. The sphere is far smaller than the wavelength, and a value for a range is a mean over photon energy. The dip is the lowest clear local minimum from 390 to 750 nm, and its place is only rough.", "The lowest plasmon is taken as the first energy at which ε₁ rises through zero with an ε₂ under 2, or under 5 if that zero is sharp. The strongest peak of energy loss can lie far higher. Over 8 eV ε₁ often grazes zero, so the plasmon can be many eV wide, and another zero could have counted. Its energy hasn't been tested against measurement.", "The remaining notes are on the crystal's structure and ground state.", "r²SCAN puts grey tin, the reference for Sn, about 0.1 eV per atom too far below white tin, the metal (against the real difference in Mehl et al., arXiv:2010.07168). So a metal's formation energy can be about 0.1 eV too high for each Sn atom, as our fit to measured intermetallics also finds, with a wide scatter. That changes its energy above the hull only where elemental Sn is a competing phase."], "values": {"unscreened_plasma_energy_of_free_electrons_eV": 3.31, "least_unscreened_plasma_energy_over_polarisations_eV": 3.0, "polarisation_of_plasmon_and_onset": "in the direction in which the crystal conducts best", "lowest_plasmon_eV": 14.15, "interband_onset_eV": null, "reflectance_percent": {"450 nm": 56, "550 nm": 56, "633 nm": 54, "650 nm": 54}, "permittivity_at_633_nm": {"ε1": 3.5, "ε2": 21}, "dip_in_reflectance": {"wavelength_nm": 500, "reflectance_percent": 53}, "interband_ε2": {"0.5 eV": 56, "0.75 eV": 44, "1 eV": 44, "1.25 eV": 34, "1.5 eV": 25, "2 eV": 21, "3 eV": 20, "5 eV": 7.6}, "colour_CIELAB": {"L*": 79, "a*": 1, "b*": 0, "C*": 1}, "sunlight_absorbed_by_an_opaque_piece_percent": 42, "daylight_through_a_10_nm_film_percent": 21, "width_of_hyperbolic_range_eV": 0.0, "absorption_of_a_small_sphere_in_water_um2_per_um3": {"400 to 700 nm": 12, "700 to 1350 nm": 4.8}, "mean_interband_ε2_from_800_to_2500_nm": 40}, "structure": {"cell": {"a": 9.937, "b": 8.609, "c": 6.658, "beta": 125.71}, "sites": [["Mg", "4i", 0.0554, 0, 0.2509], ["Ir", "4i", 0.2655, 0, 0.1217], ["Sn", "4i", 0.4084, 0, 0.6377], ["Sn", "8j", 0.2014, 0.1977, 0.7466]], "relaxed_in": "r²SCAN", "starting_structure": "a calculated one from the Alexandria database"}, "ground_state": {"method": "r²SCAN", "program": "dft", "energy_above_hull_meV_per_atom": 87, "magnetic_order": "none"}, "notes_on_the_results": {"notes": ["The free electrons' plasma energy is 3.31 eV (3.6 along b, 3.3 at 22° from c and 3.0 at 58° from a). The plasmon is given for light polarised in the direction in which the crystal conducts best. That polarisation's ε₁ first rises through zero at 0.74 eV, but with an ε₂ of 48 that is too damped to count as a plasmon. The lowest zero that is sharp, or has little loss, is the plasmon at 14.15 eV.", "For light polarised in the direction in which the crystal conducts best, the ε₂ of the transitions between bands is already over 1 at 0.3 eV, the lowest energy that is looked at, so no onset is given. A clear window, in which it stays under 1 just above the plasmon, is looked for only where the plasmon lies under 5 eV.", "At 633 nm, by axis, ε is −6.7 + 23i at 15° from a, 4.1 + 22i along b and 13 + 18i at 21° from c. Depending on the polarisation, the reflectance runs from 47 to 62%, a contrast of 15 points.", "The absorption of a small sphere of it in water has no strong, clear peak between 0.5 and 5 eV, but rises to 67 μm² per μm³ by 5 eV. The sphere's plasmon needs ε₁ near −3.5 and a small ε₂.", "From 0.48 eV to 2.97 eV, ε₁ is negative for one polarisation and positive for another. But to count as hyperbolic it has to be larger in size than ε₂ in both, and no such range is 0.05 eV wide. Within that stretch it comes nearest at 2.20 eV, where ε is −9.7 + 19i at 13° from a and 12 + 23i at 23° from c."]}, "run_times": {"this_property": ["r²SCAN single point with independent-particle optics (10 atoms, 288 k-points, 144-point k-mesh for the optics, 145 bands, k·p interpolation between the k-points): 64 s on 16 vCPUs (AMD EPYC)."]}}